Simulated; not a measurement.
{"formula": "CaGaF6", "space_group": "Fm-3m", "property": "relaxed structure and formation energy", "method": {"name": "r²SCAN", "program": "dft", "known_error": "On oxides and halides in our tests, it missed measured formation enthalpies by 0.07 eV per atom and volumes by 1% on average. Its competing phases and elements may have used any of our builds. Put on one zero, their energies agreed within 0.13 meV per atom in nine of ten, but about one magnetic run in fifty ended in another state."}, "notes": ["A learned potential took the relaxation's first steps, and DFT finished it. No distortion of lower symmetry was looked for, except any that an order of spins or orbitals brings, so the crystal may be unstable against one.", "The hull is built from a list of measured and predicted phases of these elements, in the same method. Most of those were relaxed by a learned potential and then loosely by DFT, which in a few left the potential's cell as it was.", "The states at the Fermi level are averaged over about 0.1 eV.", "The formation energy is relative to fcc Ca, α-Ga and F₂ molecules.", "Our list of phases has no other structure of this formula, so none was compared.", "r²SCAN can give a metal moments that are too large, or that the real one lacks, and can choose the wrong order."], "caution": "Some of these results are doubtful; see the notes after them.", "values": {"formation_energy_eV_per_atom": -2.897, "energy_above_hull_meV_per_atom": 155, "cohesive_energy_eV_per_atom": 4.17, "band_gap_eV": 0.0, "states_at_fermi_level_per_eV_per_atom": 1.08, "unenhanced_sommerfeld_coefficient_mJ_per_K2_per_mol_of_atoms": 2.54, "density_g_per_cm3": 2.65, "volume_Å3_per_atom": 17.51, "magnetic_order": "ferromagnetic", "kind_of_order_is_decided_in_this_method": false, "net_moment_μB_per_formula_unit": 1.0, "dimensions_of_bonding": 3, "is_polar": false, "nearest_neighbours_Å": {"Ga–F": 1.88, "Ca–F": 2.24}, "neighbours": {"Ca": "6 F at 2.24 Å [CaF₆ octahedron]", "Ga": "6 F at 1.88 Å [GaF₆ octahedron]", "F": "1 Ga at 1.88 Å and 1 Ca at 2.24 Å"}, "lowest_mixture_of_other_formulas": [{"formula": "CaGaF5", "space_group": "C2/c", "share_of_atoms": 0.875, "formation_energy_eV_per_atom": -3.481, "structure_is_by_analogy": true}, {"formula": "F2", "space_group": "C2/c", "share_of_atoms": 0.125, "formation_energy_eV_per_atom": -0.048, "structure_is_from": "the Materials Project"}], "energy_above_that_mixture_meV_per_atom": 155}, "structure": {"cell": {"a": 8.245}, "sites": [["Ca", "4a", 0, 0, 0], ["Ga", "4b", 0.5, 0.5, 0.5], ["F", "24e", 0.2722, 0, 0]], "relaxed_in": "r²SCAN", "before_relaxation": {"source": "a calculated one from the Alexandria database", "space_group": "Fm-3m", "cell": {"a": 8.347}, "sites": [["Ca", "4a", 0, 0, 0], ["Ga", "4b", 0.5, 0.5, 0.5], ["F", "24e", 0.2715, 0, 0]]}}, "notes_on_the_results": {"notes": ["Through its 6 F, Ca shares corners with 6 Ga. Through its 6 F, Ga shares corners with 6 Ca.", "The magnetic order is undecided, since the lowest states are too close to rank with confidence.", "The crystal's carriers and moments are those of holes in its anions' p bands. A functional without exact exchange spreads such holes too far, and so can a hybrid on the same symmetric structure. A real crystal would probably trap them, on single anions or in bonds between two, and not be a magnetic metal."]}, "run_times": {"relaxation_and_ground_state": ["The learned potential PET-MAD, first guess at the structure, which DFT may not use (8 atoms): 11 s on 4 vCPUs (AMD EPYC).", "r²SCAN single point, 15 runs: from 5 s (8 atoms, 6×6×6 k-mesh, light settings) to 27 s (8 atoms, 6×6×6 k-mesh, spin-polarised, light settings) on 4 vCPUs (AMD EPYC), summing to 4.0 min.", "r²SCAN single point (16 atoms, 432 k-points, spin-polarised): 16 s on 16 vCPUs (AMD EPYC).", "r²SCAN relaxation, 2 runs (spin-polarised): 7 s (8 atoms, 7×7×7 k-mesh, 5 steps) and 22 s (16 atoms, 432 k-points, 6 steps) on 16 vCPUs (AMD EPYC).", "r²SCAN single point with band energies (8 atoms, 864 k-points, bands at 68 k-points, spin-polarised): 9 s on 16 vCPUs (AMD EPYC).", "r²SCAN single point with band energies (8 atoms, 864 k-points, bands at 2 k-points, spin-polarised): 13 s on 4 vCPUs (AMD EPYC).", "Together these used 32 vCPU-minutes."]}}